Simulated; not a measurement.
{"formula": "Sc4CoRhCu2", "space_group": "R-3m", "property": "Bader charges", "method": {"name": "r²SCAN, with Bader's analysis of the density", "program": "our DFT code", "known_error": "In our tests on over 100 crystals, our DFT code's and VASP's mean charges of an element differed by 0.01 e in the median, and by about 0.3 e at most, in perchlorates, where our DFT code's match a calculation with all the electrons."}, "notes": ["A Bader charge is not an oxidation state: in a salt it's usually smaller, and in an alloy it also counts how the atoms share the space.", "Our own script averages the atoms' charges, and gives any maximum of the density on a bond between two like atoms of a non-metal or metalloid to those atoms.", "Electrons between the atoms, as in an electride, count as an atom's unless the density has a maximum there.", "The remaining notes are on the crystal's structure and ground state.", "r²SCAN puts the magnetic metals Cr, Fe and Co too low in energy beside many of their compounds, so one that has been made can seem unstable, most of all where that element is among its competing phases.", "r²SCAN can give a metal moments that are too large, or that the real one lacks, and can choose the wrong order."], "caution": "The crystal's structure or ground state is in some doubt; see the notes after the results.", "values": {"mean_charges_e": {"Sc": 1.49, "Co": -1.5, "Rh": -1.98, "Cu": -1.25}, "mean_basin_volumes_Å3": {"Sc": 11.0, "Co": 21.8, "Rh": 26.2, "Cu": 20.1}}, "structure": {"cell": {"a": 4.539, "c": 22.257}, "sites": [["Sc", "6c", 0, 0, 0.1238], ["Sc", "6c", 0, 0, 0.3739], ["Co", "3a", 0, 0, 0], ["Rh", "3b", 0, 0, 0.5], ["Cu", "6c", 0, 0, 0.2512]], "relaxed_in": "r²SCAN", "starting_structure": "a calculated one from the Alexandria database"}, "ground_state": {"method": "r²SCAN", "program": "our DFT code", "energy_above_hull_meV_per_atom": 22, "magnetic_order": "ferromagnetic", "kind_of_order_is_decided_in_this_method": false}, "notes_on_the_results": {"notes": ["The remaining notes are on the crystal's structure and ground state.", "The magnetic order is undecided, since the lowest states are too close to rank with confidence."]}, "run_times": {"this_property": ["Our DFT code, r²SCAN single point with Bader charges (8 atoms, 1,600 k-points, spin-polarised): 40 s on 16 vCPUs (AMD EPYC)."]}}